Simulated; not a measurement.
{"formula": "Li5MnO4", "space_group": "P-1", "property": "refractive index and optical absorption", "method": {"name": "r²SCAN+U by independent particles, moved to HSE06's gap, without excitons, local fields, phonons or spin–orbit coupling", "program": "dft", "known_error": "We have no test on magnets, and in our tests on 54 other crystals with direct gaps over 1.2 eV, it missed the refractive index measured below the gap by 3% on average."}, "notes": ["In a magnet one shift for all transitions is crude, and those within an ion's own shell, which colour many such crystals, are missing.", "The onsets share the error of HSE06's gap. In our tests on 44 magnetic insulators of 3d metals, HSE06 missed the measured gap, mostly an edge of absorption, by 0.7 eV on average, and was usually too wide.", "The remaining notes are on the crystal's structure and ground state.", "In our tests on oxides, the gap in r²SCAN with a U missed measured ones by 0.5 eV on average, and was about as often too wide as too narrow.", "r²SCAN+U can choose the wrong magnetic order, or give one to a crystal that really has none."], "values": {"refractive_index_at_long_wavelengths": 1.81, "electronic_permittivity": 3.29, "refractive_index_at_589_nm": 1.85, "refractive_index_at_589_nm_by_polarisation": {"at 38° from a": 1.73, "at 46° from c": 1.9, "at 35° from b": 1.91}, "birefringence_at_long_wavelengths": 0.16, "birefringence_at_589_nm": 0.181, "abbe_number": 30, "onset_of_direct_absorption_at_1_per_μm_eV": 4.66, "onset_above_band_gap_eV": 0.3, "onset_of_direct_absorption_at_10_per_μm_eV": 4.96, "direct_absorption_at_589_nm_per_μm": 0, "efficiency_of_an_ideal_solar_cell_0.5_μm_thick_by_direct_absorption_percent": 0.0}, "structure": {"cell": {"a": 3.26, "b": 5.099, "c": 5.218, "alpha": 85.23, "beta": 82.85, "gamma": 83.74}, "sites": [["Li", "1a", 0, 0, 0], ["Li", "2i", 0.0091, 0.6247, 0.671], ["Li", "2i", 0.4816, 0.6562, 0.1549], ["Mn", "1f", 0.5, 0, 0.5], ["O", "2i", 0.0627, 0.2335, 0.6731], ["O", "2i", 0.4657, 0.7498, 0.8006]], "relaxed_in": "r²SCAN+U (U = 1.7 eV on Mn)", "starting_structure": "a guess, made by putting other elements into another crystal's structure, and relaxing or resizing it with learned potentials"}, "ground_state": {"method": "r²SCAN+U", "program": "dft", "energy_above_hull_meV_per_atom": 14, "magnetic_order": "antiferromagnetic"}, "notes_on_the_results": {"notes": ["Every transition is moved up by 1.45 eV, which makes the least direct gap 4.47 eV, as in HSE06. The band gap in HSE06 is 4.36 eV, and without phonons nothing is absorbed between the two.", "The transition across r²SCAN+U's least direct gap is forbidden or nearly so: its Kane energy 2|p|²/m is under 0.01 eV. No transition at that point up to 3.0 eV higher has a mean Kane energy of 1 eV.", "Some polarisation reaches 1 per μm at 4.55 eV, and at 5.83 eV all of them do, a spread of 1.28 eV. The first polarisation lies at 42° from b and the last at 35° from a, 48° apart.", "Up to 11 eV, the mean ε₂, smoothed by 0.1 eV, has peaks of 2.1 at 5.5 eV, 3.6 at 6.6 eV and 3.4 at 9.5 eV."]}, "run_times": {"this_property": ["HSE06 single point with band energies (20 atoms, 48 k-points, bands at 5 k-points, spin-polarised): 52 s on 16 vCPUs (Intel Xeon).", "r²SCAN+U single point with independent-particle optics (20 atoms, 240 k-points, 60-point k-mesh for the optics, 109 bands, k·p interpolation between the k-points, spin-polarised): 40 s on 16 vCPUs (Intel Xeon).", "r²SCAN+U single point with independent-particle optics (20 atoms, 240 k-points, 1 k-point for the optics, 38 empty bands, spin-polarised): 42 s on 16 vCPUs (Intel Xeon).", "Together these used 36 vCPU-minutes."]}}